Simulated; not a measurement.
{"formula": "ZnSiAsP", "space_group": "Cc", "property": "point defect", "of": {"defect": "As vacancy"}, "method": {"name": "HSE06 supercell at one k-point, with the atoms held where r²SCAN left them after a search in PBEsol, and corrected for its size", "program": "VASP 6.6.1, with our DFT code for the band gap and the permittivities, and pydefect 0.10.1 for the correction", "known_error": "Seven anion vacancies' levels were 0.5 eV from measured ones on average."}, "notes": ["Charges from +3 to −1 were calculated, in a supercell of 48 atoms whose images lie 10.2 Å apart. There, at one mean-value k-point, away from Γ, VASP relaxed twelve defect structures with PBEsol, and then, with r²SCAN, the best at each charge that the defect held. A relaxation stops, often at its first step in the second functional, once it is predicted to gain under 4 meV more in the first or 8 meV in the second, and that gain is counted. One that runs out of steps may have up to 50 meV left. The size correction (after Kumagai and Oba) uses a static permittivity of 11.8 to 12.0 by axis.", "The remaining notes are on the crystal's structure and ground state.", "The gap in r²SCAN is typically 20 to 30% too narrow, by our tests."], "structure": {"cell": {"a": 7.771, "b": 7.766, "c": 6.576, "beta": 125.75}, "sites": [["Zn", "4a", 0, 0.1338, 0], ["Si", "4a", 0.0137, 0.3803, 0.4998], ["As", "4a", 0.1403, 0.1307, 0.7499], ["P", "4a", 0.1256, 0.3842, 0.2502]], "relaxed_in": "r²SCAN", "starting_structure": "a calculated one from the Open Quantum Materials Database"}, "values": {"host_band_gap_eV": 1.81, "stable_charges": [1, 0, -1], "transition_levels": [{"charges": "+1/0", "above_valence_band_eV": 0.7, "below_conduction_band_eV": 1.11}, {"charges": "0/-1", "above_valence_band_eV": 1.12, "below_conduction_band_eV": 0.69}]}, "ground_state": {"method": "r²SCAN", "program": "our DFT code", "energy_above_hull_meV_per_atom": 4, "magnetic_order": "none"}, "notes_on_the_results": {"notes": ["VASP then ran HSE06 on three of the defect's structures and on the perfect cell, with the atoms held. Those are the states that were stable in r²SCAN or might become so, and the hybrid hasn't tested any other charge. The valence-band top is the perfect cell's highest level, moved by r²SCAN's step from its k-point to the true top, and the gap of 1.8 eV is HSE06's by our DFT code.", "As the Fermi level rises through the gap, the defect's charge goes from +1 to 0, then −1. (+1/0) lies 0.70 eV above the valence-band top and 1.11 eV below the conduction-band bottom. (0/−1) lies 1.12 eV above the valence-band top and 0.69 eV below the conduction-band bottom.", "Counting from the valence-band top, the study from r²SCAN's energies, in the same gap, has (+1/0) at 0.69 eV; (0/−1) at 1.18 eV.", "At a charge of +1, its 2 nearest Si (at first 2.36 Å away) move about 0.2 Å inwards, and its 2 nearest Zn (at first 2.45 Å away) move about 0.35 Å outwards. At a charge of 0, with one unpaired electron and 53% of the atoms' spin on two Si, its 2 nearest Si (at first 2.36 Å away) move about 0.25 Å inwards, and its 2 nearest Zn (at first 2.45 Å away) move about 0.25 Å outwards. At a charge of −1, its 2 nearest Si (at first 2.36 Å away) move about 0.25 Å inwards, and its 2 nearest Zn (at first 2.45 Å away) move by up to 0.2 Å outwards and 0.7 Å inwards."]}, "run_times": {"this_property": ["Our DFT code, r²SCAN single point (8 atoms, 60 k-points): 10 s on 4 vCPUs (AMD EPYC).", "Our DFT code, HSE06 single point with band energies (8 atoms, 100 k-points, bands at 3 k-points): 83 s on 16 vCPUs (AMD EPYC).", "Our DFT code, r²SCAN single point with band energies (8 atoms, 128 k-points, bands at 4 k-points): 17 s on 4 vCPUs (AMD EPYC).", "Our DFT code, r²SCAN DFPT Γ-point phonons, permittivity and Born charges with their ground state (8 atoms, 128 k-points, 432-point k-mesh for the density and further k-points of its own for the field's response): 75 s on 16 vCPUs (AMD EPYC).", "pydefect, finite-size charge corrections, 13 runs: 2 to 3 s each on 4 vCPUs, summing to 30 s.", "Its runs, timed or not, include those on the perfect crystal, and the semilocal search for the defect's structures."]}}